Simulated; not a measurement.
{"formula": "LiCaPb", "space_group": "P-6m2", "property": "electron–phonon coupling and superconductivity", "method": {"name": "Harmonic phonons and their coupling to the electrons by linear response in PBEsol, with spin–orbit coupling, and then the isotropic Eliashberg equations, with an assumed μ* of 0.13, the conventional value (arXiv:cond-mat/9604124), which we take at the phonons' root mean square energy", "program": "dft", "known_error": "In our tests on 11 heavy superconductors it gave 0.4 to 3.4 times the measured transition temperatures, and typically 0.8 times."}, "notes": ["The mesh of phonons stands for a supercell 15 Å wide. The electrons' smearing of 0.4 eV, with which the phonons were calculated, can hide a weak charge-density wave. For the sums over the Fermi surface, the phonons and their coupling were interpolated onto a much denser mesh.", "With an eighth of the points on the mesh for the Fermi surface, λ comes out within 1%. The full mesh's density of states is within 3% of the converged one. The phonons' own mesh wasn't refined. At q = (0.5, 0, 0) and q = (0.5, 0, 0.5) in the reciprocal axes of the cell that is given, where a distortion would double the primitive cell, the phonons are merely interpolated, so an instability there could be missed.", "A transition temperature of zero means that none was found down to 0.1 K.", "It's in PBEsol since we don't run r²SCAN's linear response with spin–orbit coupling."], "caution": "Some of these results are doubtful; see the notes after them.", "structure": {"cell": {"a": 4.946, "c": 10.957}, "sites": [["Li", "1a", 0, 0, 0], ["Li", "2h", "1/3", "2/3", 0.3039], ["Ca", "1f", "2/3", "1/3", 0.5], ["Ca", "2i", "2/3", "1/3", 0.1662], ["Pb", "1c", "1/3", "2/3", 0], ["Pb", "2g", 0, 0, 0.3478]], "relaxed_in": "r²SCAN", "starting_structure": "a measured one from the Crystallography Open Database"}, "values": {"electron_phonon_coupling_lambda": 0.28, "lambda_by_the_element_that_moves": {"Li": 0.05, "Ca": 0.09, "Pb": 0.14}, "three_lowest_branches_share_of_lambda_percent": 26, "most_strongly_coupled_share_of_the_zone_that_gives_half_of_lambda_percent": 41, "superconducting_temperature_K": 0.0, "superconducting_temperature_at_other_mu_star_K": {"0.10": 0, "0.16": 0}, "superconducting_temperature_anisotropic_K": 0.0, "sommerfeld_coefficient_with_phonon_enhancement_mJ_per_K2_per_mol_of_formula_units": 2.9, "states_of_both_spins_at_fermi_level_per_eV_per_atom": 0.32, "plasma_energy_eV": 2.1, "root_mean_square_fermi_speed_1e6_m_per_s": 0.37, "coupling_weighted_logarithmic_mean_phonon_energy_meV": 11, "coupling_weighted_root_mean_square_phonon_energy_meV": 17, "lambda_times_mean_square_phonon_energy_meV2": 83, "phonon_energy_below_which_half_of_lambda_lies_meV": 8.7, "highest_phonon_energy_meV": 44}, "ground_state": {"method": "r²SCAN", "program": "dft", "energy_above_hull_meV_per_atom": 0, "magnetic_order": "none"}, "notes_on_the_results": {"notes": ["The values aren't for the structure given, but for the one to which it relaxes again in PBEsol without spin–orbit coupling, where its volume is 2.9% smaller."]}, "run_times": {"this_property": ["PBEsol single point, 2 runs (9 atoms): 5 s (75 k-points) and 20 s (500 k-points) on 4 vCPUs (Intel Xeon).", "PBEsol relaxation (9 atoms, 256 k-points, 5 steps): 27 s on 4 vCPUs (Intel Xeon).", "PBEsol+SOC DFPT electron–phonon coupling with its ground state, Boltzmann resistivity and Eliashberg equations (9 atoms, 144 k-points, 18-point q-mesh, 3,888-point fine k- and q-mesh): 32 min on 60 vCPUs (Intel Xeon).", "Together these used 32 vCPU-hours."]}}